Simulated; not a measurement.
{"formula": "Cd3Te2Se", "space_group": "Cc", "property": "Pockels effect", "method": {"name": "r²SCAN perturbation theory for χ⁽²⁾, the Raman tensors and the Born charges, and r²SCAN+rVV10 finite displacements for the vibrations at Γ, in a clamped cell at 0 K and at low optical frequency", "program": "The DFT code, with our own scripts for combining those by Veithen, Gonze and Ghosez's formula", "known_error": "In our tests on three crystals whose gaps in r²SCAN are under 1.5 eV, CdSe's r was 0.9 times the measured one, GaAs's 1.4 times, and CuCl's had the wrong sign."}, "notes": ["r is in Voigt's notation, with x along a, y along b and z normal to both. Symmetry gives the entries that aren't listed, and all change sign in the inverted crystal.", "Each largest value is over all polarisations of the light and directions of the field. The field's sense, which isn't given, is the one that makes r positive, and its parts' signs follow that.", "A field E changes the refractive index n by −n³rE/2.", "The electrons' and the ions' parts are given for the six largest entries only.", "The values leave out spin–orbit coupling.", "The remaining notes are on the crystal's structure and ground state.", "Without spin–orbit coupling, a narrow gap in r²SCAN+rVV10 of a compound of Sb, Te, Hg or Tl can be too wide as well as too narrow.", "With spin–orbit coupling a gap in r²SCAN+rVV10 is usually too narrow, so it needn't be nearer the real one than the gap without."], "structure": {"cell": {"a": 7.808, "b": 13.531, "c": 7.801, "beta": 109.37}, "sites": [["Cd", "4a", 0, 0.0756, 0], ["Cd", "4a", 0.0038, 0.2404, 0.5182], ["Cd", "4a", 0.0236, 0.4164, 0.0196], ["Te", "4a", 0.3831, 0.0846, 0.1373], ["Te", "4a", 0.3844, 0.2533, 0.6368], ["Se", "4a", 0.3839, 0.42, 0.138]], "relaxed_in": "r²SCAN+rVV10", "starting_structure": "a calculated one from the Alexandria database"}, "values": {"largest_r_pm_per_V": 5.84, "largest_n3r_pm_per_V": 114, "largest_n3r_over_the_permittivity_along_the_field_pm_per_V": 11.0, "of_the_largest_r": {"light_polarised": "along z", "field": "along z", "electrons_part_pm_per_V": 5.05, "ions_part_pm_per_V": 0.79, "clamped_permittivity_along_the_field": 10.4, "vibrations_that_give_most": [{"frequency_cm-1": 140, "part_pm_per_V": 0.25, "kinetic_energy": "57% on Te and 40% on Cd"}, {"frequency_cm-1": 142, "part_pm_per_V": 0.23, "kinetic_energy": "50% on Cd and 50% on Te"}, {"frequency_cm-1": 170, "part_pm_per_V": 0.19, "kinetic_energy": "66% on Se and 30% on Cd"}]}, "r_pm_per_V": {"r33": 5.84, "r21": 4.14, "r11": -4.13, "r62": 4.12, "r42": -2.92, "r23": -2.9, "r51": -2.88, "r13": -2.82, "r31": 0.03, "r53": 0.02}, "electrons_parts_pm_per_V": {"r33": 5.05, "r21": 3.58, "r11": -3.52, "r62": 3.56, "r42": -2.51, "r23": -2.53}, "ions_parts_pm_per_V": {"r33": 0.79, "r21": 0.56, "r11": -0.6, "r62": 0.56, "r42": -0.4, "r23": -0.37}, "refractive_indices_for_light_polarised": {"along b": 2.687, "at θ = 48° from z and φ = 0° from x": 2.69, "at θ = 42° from z and φ = 180° from x": 2.695}}, "ground_state": {"method": "r²SCAN+rVV10", "program": "dft", "energy_above_hull_meV_per_atom": 7, "magnetic_order": "none"}, "notes_on_the_results": {"notes": ["The electrons' response keeps r²SCAN's own gap, which is about 1.1 eV on its k-mesh, though a mesh can miss the band edges. The cell is clamped, as above its acoustic resonances, so the part that a piezoelectric strain adds is left out.", "The product n³r is largest for about the same light and field as r.", "The ratio of n³r to the clamped permittivity along the field is largest for about the same light and field as r."]}, "run_times": {"this_property": ["r²SCAN DFPT Raman tensors and χ⁽²⁾ with their ground state (12 atoms, 3×3×3 k-mesh, 7×7×7 k-mesh for the density and further k-points of its own for the field's response): 73 min on 16 vCPUs (AMD EPYC).", "r²SCAN+rVV10 finite-difference Γ-point phonons with their ground state (12 atoms, 4×4×4 k-mesh): 14 s on one H100 GPU.", "r²SCAN DFPT permittivity and Born charges with their ground state (12 atoms, 4×4×4 k-mesh, 6×6×6 k-mesh for the density and further k-points of its own for the field's response): 8.2 min on 16 vCPUs (Intel Xeon).", "Together these used 22 vCPU-hours and 14 s of an H100."]}}